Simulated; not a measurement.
{"material": "Pnma PdGe(111) on I4/m Nb₅Se₄(110)", "family": "joints between two conductors", "design": {"substrate": "Nb5Se4", "film": "PdGe", "fit": 1}, "method": "One abrupt interface between two stoichiometric slabs in vacuum, at 0 K, with the film strained to the substrate. Indices are on the axes of each space group's standard setting. Each crystal was relaxed beforehand in r²SCAN+rVV10 in VASP. The learned potential PET-MAD ranked its faces and endings, and with D3 chose the arrangement, and but for magnetic metals and some other magnets set the film's thinning and inner displacements and each slab's far face, which DFT holds as they are. r²SCAN+rVV10 in our DFT code (PAW, 480 eV, dipole correction) relaxed up to 6 Å on each side of the interface, and the same atoms of each slab alone, for up to three pairs of endings. The values are those of the pair with the highest work of separation less the cost of its two cuts, which is the potential's less what the bare slabs gain in DFT.", "check_against_measurements": {"summary": "The works were compared with published values for 30 pairs. The 6 pairs of solid elements, whose values rest on estimated surface energies, were 0.27 J/m² off (root mean square), but the 24 of a metal on a carbide, nitride or boride, mostly measured as liquid drops and then raised by 28% (the median by which the solid metals' calculated surface energies exceed their liquids' measured surface tensions), were 1.3 J/m² too high on average, and their differences hardly beat predicting none (1.15 against 1.26 J/m²). The work functions of 41 faces, nearly all of elements, were 0.31 eV off, and 0.11 eV too low on average. Works between other compounds, and the distance, are unchecked. About a fifth of the library was added after this comparison: most of its magnets, ordered alloys and semimetals, every crystal of over 24 atoms, and those with Pr, Nd or a noble gas.", "properties": {"work of separation": {"bar": "missed, with an error in a change of 1.18 J/m², against a bar of 0.45 and 1.44 for predicting no change", "least_change_taken_as_resolved": "1.45 J/m²"}, "contact potential": {"bar": "missed, with an error in a change of 0.41 eV, against a bar of 0.30 and 0.82 for predicting no change", "least_change_taken_as_resolved": "0.45 eV"}}}, "warnings": ["Nothing tests how far the two crystals would react in time, or whether this interface could be grown. Other faces, endings or oxygen contents can give very different values."], "substrate": {"formula": "Nb5Se4", "space_group": "I4/m", "lattice_lengths_A": [9.904, 9.904, 3.444], "face": "(110)", "cells_in_the_ending": 1, "outer_planes_before_relaxing": "NbSe, Se at 0.8 Å, Nb at 1.9 Å, Nb at 2.4 Å", "on_the_relaxed_bare_face": "each element's outermost atom lies at a depth of 0.0 Å for Se and 0.5 Å for Nb", "bare_work_function_eV": 3.78}, "film": {"formula": "PdGe", "space_group": "Pnma", "lattice_lengths_A": [5.766, 3.518, 6.301], "face": "(111)", "cells_in_the_ending": 1, "outer_planes_before_relaxing": "Pd, Pd at 0.3 Å, PdGe at 1.2 Å, PdGe₂ at 1.6 Å", "on_the_relaxed_bare_face": "each element's outermost atom lies at a depth of 0.0 Å for Pd and 0.6 Å for Ge", "note": "The lattice lengths are the unstrained crystal's, and the bare levels the strained film's.", "bare_work_function_eV": 4.6}, "fit": "1 cell of PdGe(111) on 2 of Nb₅Se₄(110), with [1-10] along [001], in 48.2 Å² and 76 atoms; the film is strained by +2.5% and −0.2% in the plane and −0.8% along its normal", "values": {"work_of_separation_J_per_m2": 1.5, "shortest_distance_across_A": 2.49, "contact_potential_eV": 0.82}, "standard_errors": {"work_of_separation_J_per_m2": 0.04, "contact_potential_eV": 0.08, "shortest_distance_across_A": 0.02}, "definitions": {"work_of_separation_J_per_m2": "The energy to part the interface into two relaxed slabs, with the film still strained.", "shortest_distance_across_A": "The shortest distance between an atom of the substrate and one of the film.", "contact_potential_eV": "The film's work function less the substrate's, on the bare faces that join.", "standard_errors": "Rough allowances for tied endings, a field in a slab, charge in r²SCAN's bands or a semimetal's gap on the k-mesh. They aren't statistical, and leave out the method's own error."}, "search": ["the learned potential PET-MAD, with D3's dispersion, relaxed 48 placings of 3 pairs of endings, and has a work of separation of 1.68 J/m² for this one", "Nb₅Se₄ ends, before relaxing and in one cell of its face, in NbSe, Se at 0.8 Å, Nb at 1.9 Å, Nb at 2.4 Å", "PdGe ends, before relaxing and in one cell of its face, in Pd, Pd at 0.3 Å, PdGe at 1.2 Å, PdGe₂ at 1.6 Å"], "other_endings": ["in the same DFT with PdGe ending in Pd, PdGe at 0.9 Å, PdGe₂ at 1.3 Å, Ge at 1.6 Å (the cut goes through a plane of Pd₂, and leaves it partly filled, with Pd), which ranks 0.04 J/m² behind: contact potential +0.98 eV and work of separation 1.43 J/m², with a bare work function of 4.76 eV for PdGe and Pd–Se nearest across (its joined cell's furthest atom, of Pd, moved 0.46 Å)", "in the same DFT with PdGe ending in PdGe, PdGe₂ at 0.4 Å, Ge at 0.8 Å, Pd₂ at 1.7 Å, which ranks 0.20 J/m² behind: contact potential +0.93 eV and work of separation 1.31 J/m², with a bare work function of 4.70 eV for PdGe and Ge–Nb nearest across (its joined cell's furthest atom, of Nb, moved 0.19 Å)", "another pair of endings ties with the first, in this ranking or in the potential's alone, so its values could have come first"], "bonding": "shortest distance across 2.49 Å (Pd–Se, the film's atom first); contacts within 1.17 times their covalent radii and 0.7 Å of both atoms' shortest: Pd–Se 4.1 per nm² at 2.49–2.52 Å, Ge–Nb 6.2 per nm² at 2.76–3.30 Å, Pd–Nb 8.3 per nm² at 2.84–3.43 Å", "structure": {"cell_A": [[-6.889, 0.0, 0.0], [1.722, -7.003, 0.0], [0.0, 0.0, 40.32]], "symbols": "Se Nb Se Nb Nb Nb Se Nb Se Se Nb Se Nb Nb Nb Se Nb Se Se Nb Se Nb Nb Nb Se Nb Se Se Nb Se Nb Nb Nb Se Nb Se Ge Pd Ge Ge Pd Ge Pd Pd Ge Pd Ge Ge Pd Ge Pd Pd Ge Pd Ge Ge Pd Ge Pd Pd Ge Pd Ge Ge Pd Ge Pd Pd Ge Pd Ge Ge Pd Ge Pd Pd", "substrate_atoms": 36, "positions_from_the_learned_potential_A": [[-5.17, -1.49, 7.4], [-5.17, -6.51, 7.83], [0.0, -4.56, 8.09], [0.0, -2.3, 9.34], [-1.72, -0.06, 9.81], [-5.17, -4.76, 10.19], [-5.17, -2.41, 11.38], [0.0, -0.48, 12.01], [-0.0, -5.44, 12.14], [0.0, -1.57, 14.38], [-0.0, -6.52, 14.5], [-5.17, -4.61, 15.11], [-5.16, -2.27, 16.26], [-1.75, -6.99, 16.75], [-0.0, -4.74, 17.12], [0.01, -2.38, 18.29], [-5.07, -0.43, 19.05], [-5.18, -5.4, 18.97], [-1.72, -1.49, 7.4], [-1.72, -6.51, 7.83], [-3.44, -4.56, 8.09], [-3.44, -2.3, 9.34], [-5.17, -0.06, 9.81], [-1.72, -4.76, 10.19], [-1.72, -2.41, 11.38], [-3.44, -0.48, 12.01], [-3.44, -5.44, 12.14], [-3.44, -1.57, 14.38], [-3.44, -6.52, 14.5], [-1.73, -4.6, 15.1], [-1.74, -2.25, 16.25], [-5.12, -7.0, 16.74], [-3.43, -4.7, 17.15], [-3.46, -2.38, 18.36], [-1.8, -0.45, 18.88], [-1.74, -5.34, 19.07], [-3.86, -2.9, 32.92], [-2.15, -4.76, 32.62], [-3.91, -6.56, 32.78], [0.23, -5.67, 32.69], [-3.08, -0.57, 32.36], [-1.17, -2.29, 32.37], [-5.69, -1.77, 31.5], [-4.82, -4.54, 31.18], [-2.31, -4.07, 30.33], [-0.48, -5.85, 30.15], [-3.84, -0.77, 30.03], [-4.89, -6.78, 30.07], [-1.37, -1.67, 29.82], [0.46, -3.43, 29.67], [-3.95, -2.98, 28.78], [-3.06, -5.8, 28.52], [-0.54, -5.38, 27.71], [-0.43, -0.12, 27.5], [-2.06, -2.05, 27.36], [-4.84, -1.01, 27.3], [0.43, -2.94, 27.17], [-4.63, -4.69, 26.96], [-2.11, -4.27, 26.13], [-2.94, -0.09, 25.85], [1.27, -6.67, 25.01], [-5.51, -1.41, 24.84], [-0.24, -3.38, 24.63], [-3.03, -2.32, 24.64], [-4.66, -4.24, 24.49], [-2.79, -5.96, 24.31], [-0.29, -5.61, 23.35], [-1.18, -1.4, 23.23], [-5.41, -0.89, 22.4], [-3.62, -2.65, 22.2], [-5.35, -4.39, 21.98], [-1.28, -3.62, 21.94], [-2.87, -5.52, 21.9], [-2.72, -0.34, 21.45], [1.49, -6.69, 21.13], [0.53, -2.44, 20.78]], "relaxed_positions_A": [[-5.17, -1.49, 7.4], [-5.17, -6.51, 7.83], [0.0, -4.56, 8.09], [0.0, -2.3, 9.34], [-1.72, -0.06, 9.81], [-5.17, -4.76, 10.19], [-5.17, -2.41, 11.38], [0.0, -0.48, 12.01], [0.0, -5.44, 12.14], [0.0, -1.57, 14.38], [0.0, -6.52, 14.5], [-5.15, -4.6, 15.16], [-5.11, -2.24, 16.27], [-1.73, -6.95, 16.76], [0.02, -4.75, 17.18], [0.03, -2.33, 18.3], [-4.91, -0.45, 19.18], [-5.15, -5.53, 19.01], [-1.72, -1.49, 7.4], [-1.72, -6.51, 7.83], [-3.44, -4.56, 8.09], [-3.44, -2.3, 9.34], [-5.17, -0.06, 9.81], [-1.72, -4.76, 10.19], [-1.72, -2.41, 11.38], [-3.44, -0.48, 12.01], [-3.44, -5.44, 12.14], [-3.44, -1.57, 14.38], [-3.44, -6.52, 14.5], [-1.73, -4.6, 15.18], [-1.76, -2.24, 16.27], [-5.15, -7.01, 16.75], [-3.44, -4.71, 17.22], [-3.45, -2.43, 18.39], [-1.88, -0.44, 18.94], [-1.7, -5.31, 19.16], [-3.89, -2.91, 32.99], [-2.18, -4.77, 32.68], [-3.94, -6.57, 32.84], [0.2, -5.68, 32.76], [-3.11, -0.58, 32.43], [-1.21, -2.3, 32.44], [-5.72, -1.78, 31.57], [-4.85, -4.55, 31.24], [-2.34, -4.08, 30.39], [-0.52, -5.86, 30.21], [-3.87, -0.78, 30.1], [-4.92, -6.8, 30.13], [-1.4, -1.68, 29.88], [0.43, -3.44, 29.73], [-3.98, -2.99, 28.85], [-3.09, -5.82, 28.58], [-0.57, -5.39, 27.77], [-0.47, -0.14, 27.56], [-2.09, -2.06, 27.43], [-4.87, -1.03, 27.36], [0.39, -2.95, 27.23], [-4.67, -4.7, 27.02], [-2.14, -4.28, 26.2], [-2.97, -0.1, 25.93], [1.23, -6.66, 25.07], [-5.53, -1.43, 24.88], [-0.27, -3.37, 24.68], [-3.07, -2.31, 24.7], [-4.68, -4.25, 24.55], [-2.82, -5.99, 24.39], [-0.36, -5.6, 23.42], [-1.21, -1.39, 23.29], [-5.45, -0.87, 22.41], [-3.67, -2.64, 22.27], [-5.4, -4.37, 22.02], [-1.32, -3.6, 21.97], [-2.95, -5.49, 21.98], [-2.81, -0.33, 21.54], [1.4, -6.68, 21.19], [0.5, -2.41, 20.78]], "largest_force_eV_per_A": 0.077}, "run_times": ["structure search with the learned potential PET-MAD and D3 (76 atoms): 176 s on 16 vCPUs (AMD EPYC).", "r²SCAN+rVV10 relaxation of a slab in our DFT code, 7 runs (36 to 76 atoms): 71 to 257 s each on 16 vCPUs (Intel Xeon).", "r²SCAN+rVV10 single point of a slab in our DFT code, 7 runs (36 to 76 atoms): 75 to 571 s each on 16 vCPUs (Intel Xeon)."]}